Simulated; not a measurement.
{"formula": "K2Li2PuSe4", "space_group": "C2/m", "property": "electric field gradients and quadrupole couplings", "method": {"name": "r²SCAN+rVV10", "program": "dft", "known_error": "In our tests on 74 crystals, none a known magnet or with a U, 83 quadrupole couplings lay typically 10% from the measured ones, but small ones can be far off, and in four salts with nearly degenerate d orbitals Fe's Mössbauer splittings were mostly 1.6 to 3 times too large."}, "notes": ["The gradients are for atoms at rest. Vzz is the tensor's principal value of largest size. A coupling is the size of eQVzz/h, for the isotope's tabulated quadrupole moment Q (Stone, IAEA, INDC(NDS)-0833, 2021). A site's number counts its element's sites in the structure's order.", "Spin–orbit coupling is left out, which can move the gradients at and beside Pu. In our tests it moved some heavy elements' by next to nothing, and Bi's in Bi₂Se₃ by over half.", "The gradients are those of the magnetic state, whose order, uneven filling of the orbitals or slight distortion can give a site a gradient or an asymmetry that the structure's symmetry forbids. Where it makes a site's atoms differ, the largest is given. An NQR line leaves out the hyperfine field of that order, which would split it.", "The remaining notes are on the crystal's structure and ground state.", "A partly filled 5f shell has several states in r²SCAN, and a calculation can end in one that is up to 0.1 eV per atom above the lowest, with another gap and another ranking of the magnetic orders.", "r²SCAN puts the filled 5f levels of plutonium too high and the empty ones too low, so the real gap may be much wider than r²SCAN's.", "r²SCAN+rVV10 can choose the wrong magnetic order, or give one to a crystal that really has none."], "caution": "Some of these results are doubtful; see the notes after them.", "structure": {"cell": {"a": 15.225, "b": 4.224, "c": 7.664, "beta": 110.31}, "sites": [["K", "4i", 0.1374, 0, 0.5627], ["Li", "4i", 0.3179, 0, 0.0113], ["Pu", "2a", 0, 0, 0], ["Se", "4i", 0.1966, 0, 0.178], ["Se", "4i", 0.4844, 0, 0.2371]], "relaxed_in": "r²SCAN+rVV10", "starting_structure": "a calculated one from the Alexandria database"}, "values": {"sites": {"K": {"Vzz_1e21_V_per_m2": -0.52, "asymmetry": 0.22, "isotope": "39K", "quadrupole_coupling_size_MHz": 0.751, "highest_NQR_line_MHz": 0.378}, "Li": {"Vzz_1e21_V_per_m2": -0.027, "asymmetry": 0.44, "Vzz_axis": "along b", "isotope": "7Li", "quadrupole_coupling_size_MHz": 0.026, "highest_NQR_line_MHz": 0.014}, "Pu": {"Vzz_1e21_V_per_m2": null}, "Se1": {"Vzz_1e21_V_per_m2": 1.52, "asymmetry": 0.33}, "Se2": {"Vzz_1e21_V_per_m2": -3.61, "asymmetry": 0.4}}}, "ground_state": {"method": "r²SCAN+rVV10", "program": "dft", "energy_above_hull_meV_per_atom": null, "magnetic_order": "antiferromagnetic"}, "notes_on_the_results": {"notes": ["In 10²¹ V/m², Vzz comes out as +16.1 (asymmetry 0.92) at Pu. That isn't given as a value, since the f shell may be partly filled, and this calculation can't be relied on for which of its orbitals are filled.", "Where the asymmetry is near 1, Vzz's sign and axis say little.", "The remaining notes are on the crystal's structure and ground state.", "The ground state's moments on plutonium are the spins alone, without the orbital moments that spin–orbit coupling brings. The real moments on plutonium, and their order, may be quite different, or they may vanish.", "The gap can differ in other magnetic orders that lie close in energy.", "The f electrons can settle in several states here, and a plain start needn't reach the lowest. So after a first relaxation and search of the magnetic orders, the DFT code searched for it, on coarse settings and with no symmetry imposed. The r²SCAN+rVV10 structure and order were then found again, starting from that search's orbitals. A lower state may still exist, as in a larger cell. The crystal isn't compared with competing phases, since their orbitals weren't searched in that way. The ground state wasn't run with spin–orbit coupling."]}, "run_times": {"this_property": ["r²SCAN+rVV10 single point with electric field gradients (18 atoms, 108 k-points, spin-polarised): 4.6 min on 4 vCPUs (Intel Xeon)."]}}